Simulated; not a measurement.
{"material": "amorphous SiO₂/largely crystalline HfO₂ with an oxide layer of 75% Mg and 25% Li", "family": "dipole layers between amorphous silica and largely crystalline hafnia", "design": {"dopant": "Mg", "codopant": "Li", "share": 25}, "added_cations_1e14_per_cm2": {"Li": 1.81, "Mg": 5.44}, "method": "Learned potentials made this structure. NEP89 quenched the two films, and PET-MAD relaxed them, and then, with every mass set to 25 u, melted the middle of the stack at 5000 K, held it at 3200 K for 4.5 ps, cooled it to 1400 K in 9 ps and then to 100 K, and relaxed it. r²SCAN at 500 eV (PAW, Γ point, dipole correction) then relaxed it for up to 12 steps, towards 0.12 eV/Å. Atoms tagged 0 stayed where the potentials put them, and those tagged 2 moved as one body. The undoped stacks' and crystalline oxides' values were calculated beforehand in the DFT code, with the same PAW files. A threshold shift is the vacuum step of a blank, which is the same stack with a layer of HfO₂, less this stack's.", "check_against_measurements": "This method missed its check: for six elements, differences between mean shifts were 0.32 V off, where 0.25 was allowed and predicting no change gives 0.44. That supports a large change's direction, and not its size. The other quantities are unchecked. No measured shift was compared for Li.", "limits": "There is no silicon channel, gate metal or fixed charge, and the layer was put at the interface by hand. The potentials have no explicit long-range electrostatics. PET-MAD's energies favour large dipoles more than r²SCAN's do, so it probably exaggerates differences between layers. The slab's free faces can set its gap. The melt's height is fixed by an assumed volume for each oxide, which the added thickness mostly repeats.", "note": "This is one small glass. Its step scatters from glass to glass by 0.6 to 1.2 V, depending on the layer, so only the mean of many is a prediction. A state's shares are as the DFT code divides it among the atoms, and another division would give other shares.", "zero_of_the_shifts": "The blank only adds HfO₂ to HfO₂, which should shift nothing, yet its vacuum step lies 0.26 ± 0.05 V from that of the stack with no layer, for an unknown cause. So the zero of these shifts is unsure by about that much, and those from the blank were mostly more negative than the measured ones.", "threshold_shift_of_all_cells_V": {"mean": -0.521, "standard_error": 0.086, "cells": 126, "mean_from_the_stack_with_no_layer": -0.262}, "r2SCAN": {"vacuum_step_hafnia_less_silica_eV": -2.326, "slab_gap_eV": 1.997, "highest_filled_state_shares": {"Si": 0.04, "O": 0.93, "Hf": 0.0, "Li": 0.03, "Mg": 0.0}, "lowest_empty_state_shares": {"Si": 0.0, "O": 0.39, "Hf": 0.61, "Li": 0.0, "Mg": 0.0}, "threshold_shift_V": 1.365, "largest_force_left_eV_per_angstrom": 0.114, "dopants": {"Li": {"effective_coordination_number": 2.25, "oxygen_bond_angstrom": 1.835, "share_of_its_oxygens_on_Si": 0.4, "share_of_its_oxygens_on_Hf": 0.6}, "Mg": {"effective_coordination_number": 4.38, "oxygen_bond_angstrom": 2.047, "share_of_its_oxygens_on_Si": 0.5, "share_of_its_oxygens_on_Hf": 0.75}}, "Si_O_Si_bridges": 41, "oxygens_on_one_Si": 14, "O_O_bonds": 0}, "structure_from_the_learned_potentials": {"cell_angstrom": [10.5, 10.5, 28.0], "elements": "Si O Si O O Si Si O Si O O O O Si O Si O O O O Si O Si O O Si Si Si O O O O Si O O Si O O O Si O O O Si O Si O O O O O O O Si Si O O O O O O O Si Si Si O Si O O Si O O Hf Hf Hf Hf Hf O O O Hf Hf O Hf Hf O O O O O O Hf O O O O O O Hf Hf O Hf O O O O O O Hf O O O Hf O Hf O Hf Hf O O O O O Hf O Hf O O O O O Hf Hf O Hf Hf O O O O O O O O Li Mg O Mg Mg Mg O Mg O O O O O Mg Li", "tags": "111100101001000000000101111000010101001010100010101100110001111111110011222122222111221121121212111112121112121222121121221212121221122121112122111111111111111", "positions_angstrom": [[6.942, 4.745, 9.159], [5.905, 6.507, 14.181], [3.612, 10.04, 13.734], [3.907, 0.472, 12.425], [0.617, 8.298, 5.834], [5.634, 7.336, 8.515], [5.218, 4.278, 11.647], [6.863, 6.361, 8.965], [9.939, 7.698, 12.998], [8.092, 10.269, 7.911], [0.619, 5.64, 5.97], [4.776, 7.847, 9.82], [3.835, 1.949, 5.344], [0.667, 4.243, 6.8], [4.625, 6.351, 7.689], [8.202, 0.136, 6.316], [4.425, 3.103, 7.586], [7.179, 9.641, 5.504], [0.771, 4.534, 8.399], [8.822, 2.155, 8.545], [4.677, 1.736, 8.424], [5.539, 4.388, 10.034], [8.435, 2.931, 7.178], [2.368, 8.954, 10.452], [6.636, 4.021, 12.392], [7.059, 6.314, 15.273], [4.546, 1.494, 11.402], [1.352, 7.004, 6.43], [7.817, 1.752, 6.193], [5.42, 7.312, 5.343], [9.778, 3.491, 6.478], [1.004, 0.532, 11.284], [3.579, 0.453, 5.987], [8.568, 2.16, 12.082], [2.006, 3.444, 6.368], [3.327, 7.597, 10.551], [9.753, 10.49, 5.836], [1.272, 7.04, 8.064], [0.13, 8.558, 11.822], [5.799, 8.831, 5.909], [6.135, 1.428, 11.486], [2.869, 7.014, 5.882], [4.788, 8.932, 13.868], [7.788, 0.97, 8.959], [6.238, 1.427, 8.748], [0.658, 9.84, 6.332], [8.059, 4.185, 10.201], [2.009, 0.063, 5.778], [0.326, 5.688, 10.59], [0.725, 9.852, 7.941], [8.107, 0.317, 10.393], [8.4, 7.454, 12.862], [3.978, 0.544, 7.565], [3.627, 3.347, 6.19], [0.226, 5.038, 12.08], [3.065, 0.305, 15.049], [5.976, 8.555, 7.502], [4.214, 4.76, 5.591], [7.401, 4.099, 7.701], [1.162, 3.744, 12.427], [0.346, 6.247, 13.192], [3.967, 1.54, 9.894], [8.081, 3.72, 11.751], [1.248, 5.884, 9.228], [7.586, 0.788, 11.849], [8.231, 5.183, 15.184], [1.406, 9.538, 11.663], [9.245, 4.527, 12.442], [4.566, 9.791, 5.426], [4.319, 6.324, 6.086], [2.084, 9.485, 13.204], [2.691, 6.218, 9.933], [7.027, 4.536, 21.125], [9.614, 2.782, 22.224], [4.364, 9.785, 22.217], [2.534, 4.513, 16.846], [9.616, 9.782, 22.221], [8.467, 1.036, 22.649], [5.618, 6.283, 20.641], [2.896, 6.284, 20.836], [1.78, 4.536, 21.128], [5.504, 6.412, 18.484], [1.131, 6.23, 16.803], [0.176, 2.759, 18.475], [9.613, 6.281, 22.223], [5.658, 4.538, 22.6], [1.854, 9.771, 17.046], [1.48, 4.537, 18.866], [0.407, 8.037, 22.59], [6.389, 5.907, 16.735], [7.589, 10.292, 13.035], [1.78, 8.036, 21.12], [10.38, 8.232, 14.498], [8.466, 4.536, 22.652], [4.455, 0.826, 18.102], [0.407, 4.531, 22.598], [9.408, 4.487, 18.77], [1.608, 1.118, 18.973], [2.71, 7.801, 17.246], [3.951, 6.852, 13.909], [3.68, 5.993, 17.751], [7.029, 8.03, 21.122], [3.929, 3.279, 17.46], [2.893, 2.787, 20.84], [6.811, 1.098, 19.086], [3.378, 7.477, 12.143], [6.865, 7.958, 18.884], [0.369, 2.778, 20.642], [5.473, 2.632, 18.489], [8.148, 6.281, 20.83], [4.51, 8.32, 17.972], [5.614, 2.793, 20.641], [7.03, 1.035, 21.122], [2.893, 9.786, 20.829], [0.355, 9.915, 18.523], [5.656, 1.037, 22.589], [0.988, 9.853, 15.104], [5.711, 9.885, 18.512], [8.467, 8.028, 22.649], [9.603, 0.991, 18.616], [8.142, 2.787, 20.835], [3.217, 8.039, 22.647], [9.874, 9.662, 16.642], [4.364, 2.787, 22.226], [1.606, 7.922, 18.968], [1.778, 1.035, 21.122], [9.634, 8.215, 18.824], [3.217, 1.034, 22.648], [0.278, 0.978, 14.322], [0.366, 9.786, 20.636], [5.658, 8.036, 22.593], [8.371, 8.442, 17.247], [8.039, 4.405, 17.227], [3.216, 4.538, 22.657], [4.365, 6.286, 22.226], [0.033, 6.264, 18.59], [5.616, 9.781, 20.634], [7.112, 10.014, 17.108], [9.305, 2.865, 16.831], [6.529, 4.596, 18.926], [0.372, 6.28, 20.643], [1.424, 2.758, 16.765], [0.407, 1.03, 22.596], [8.14, 9.782, 20.84], [0.014, 2.331, 15.551], [6.944, 8.585, 13.628], [2.786, 7.816, 15.273], [2.796, 1.214, 17.181], [2.938, 4.0, 13.198], [0.186, 1.795, 12.511], [4.296, 5.272, 12.469], [8.071, 1.262, 17.411], [7.621, 7.838, 15.435], [9.059, 6.424, 17.159], [3.028, 5.0, 14.888], [4.2, 2.984, 11.974], [6.782, 2.792, 17.039], [10.104, 6.369, 15.37], [1.458, 0.132, 9.296]]}, "structure_after_r2SCAN": {"cell_angstrom": [10.5, 10.5, 28.0], "elements": "Si O Si O O Si Si O Si O O O O Si O Si O O O O Si O Si O O Si Si Si O O O O Si O O Si O O O Si O O O Si O Si O O O O O O O Si Si O O O O O O O Si Si Si O Si O O Si O O Hf Hf Hf Hf Hf O O O Hf Hf O Hf Hf O O O O O O Hf O O O O O O Hf Hf O Hf O O O O O O Hf O O O Hf O Hf O Hf Hf O O O O O Hf O Hf O O O O O Hf Hf O Hf Hf O O O O O O O O Li Mg O Mg Mg Mg O Mg O O O O O Mg Li", "tags": "111100101001000000000101111000010101001010100010101100110001111111110011222122222111221121121212111112121112121222121121221212121221122121112122111111111111111", "positions_angstrom": [[7.016, 4.77, 9.142], [6.165, 6.8, 14.047], [3.823, 10.256, 13.578], [4.161, 0.585, 12.244], [0.617, 8.298, 5.834], [5.634, 7.336, 8.515], [5.401, 4.426, 11.638], [6.863, 6.361, 8.965], [10.082, 8.037, 12.912], [8.092, 10.269, 7.911], [0.619, 5.64, 5.97], [4.812, 7.845, 9.835], [3.835, 1.949, 5.344], [0.667, 4.243, 6.8], [4.625, 6.351, 7.689], [8.202, 0.136, 6.316], [4.425, 3.103, 7.586], [7.179, 9.641, 5.504], [0.771, 4.534, 8.399], [8.822, 2.155, 8.545], [4.677, 1.736, 8.424], [5.657, 4.365, 10.024], [8.435, 2.931, 7.178], [2.497, 9.086, 10.346], [6.814, 4.214, 12.396], [7.365, 6.717, 15.096], [4.702, 1.738, 11.342], [1.352, 7.004, 6.43], [7.817, 1.752, 6.193], [5.42, 7.312, 5.343], [9.778, 3.491, 6.478], [1.22, 0.774, 11.123], [3.579, 0.453, 5.987], [8.763, 2.36, 11.958], [2.006, 3.444, 6.368], [3.334, 7.66, 10.515], [9.753, 10.49, 5.836], [1.272, 7.04, 8.064], [0.267, 8.86, 11.721], [5.799, 8.831, 5.909], [6.299, 1.769, 11.399], [2.869, 7.014, 5.882], [4.995, 9.138, 13.668], [7.788, 0.97, 8.959], [6.238, 1.427, 8.748], [0.658, 9.84, 6.332], [8.206, 4.346, 10.163], [2.009, 0.063, 5.778], [0.3, 5.855, 10.542], [0.725, 9.852, 7.941], [8.124, 0.367, 10.412], [8.543, 7.8, 12.774], [3.978, 0.544, 7.565], [3.627, 3.347, 6.19], [0.3, 5.303, 12.063], [3.348, 0.627, 14.844], [5.976, 8.555, 7.502], [4.214, 4.76, 5.591], [7.401, 4.099, 7.701], [1.296, 4.053, 12.395], [0.447, 6.555, 13.121], [3.998, 1.732, 9.894], [8.241, 3.917, 11.715], [1.255, 5.907, 9.209], [7.705, 1.046, 11.815], [8.59, 5.644, 15.041], [1.581, 9.778, 11.529], [9.353, 4.746, 12.467], [4.566, 9.791, 5.426], [4.319, 6.324, 6.086], [2.27, 9.765, 13.067], [2.694, 6.259, 9.935], [7.441, 5.05, 20.932], [10.028, 3.297, 22.03], [4.778, 10.299, 22.023], [2.906, 4.984, 16.756], [10.03, 10.297, 22.028], [8.881, 1.55, 22.456], [6.032, 6.798, 20.447], [3.31, 6.799, 20.642], [2.194, 5.05, 20.934], [5.896, 6.916, 18.295], [1.497, 6.701, 16.672], [0.566, 3.252, 18.288], [10.027, 6.796, 22.029], [6.072, 5.053, 22.406], [2.192, 10.233, 16.872], [1.893, 5.022, 18.7], [0.822, 8.552, 22.396], [6.734, 6.303, 16.578], [7.674, 10.671, 13.096], [2.194, 8.55, 20.926], [10.577, 8.612, 14.386], [8.88, 5.05, 22.458], [4.862, 1.326, 17.878], [0.821, 5.045, 22.404], [9.816, 4.989, 18.594], [2.005, 1.61, 18.784], [3.096, 8.294, 17.085], [4.184, 7.116, 13.796], [4.065, 6.5, 17.598], [7.443, 8.545, 20.928], [4.338, 3.789, 17.314], [3.307, 3.302, 20.646], [7.217, 1.593, 18.893], [3.3, 7.584, 12.119], [7.264, 8.465, 18.674], [0.783, 3.292, 20.448], [5.892, 3.129, 18.298], [8.562, 6.796, 20.636], [4.913, 8.821, 17.76], [6.029, 3.308, 20.447], [7.445, 1.55, 20.928], [3.307, 10.301, 20.635], [0.716, 10.414, 18.34], [6.07, 1.551, 22.395], [1.248, 10.254, 14.949], [6.113, 10.392, 18.308], [8.881, 8.543, 22.456], [9.988, 1.505, 18.431], [8.557, 3.302, 20.641], [3.631, 8.554, 22.453], [10.208, 10.19, 16.459], [4.778, 3.301, 22.032], [1.99, 8.428, 18.797], [2.192, 1.55, 20.928], [10.002, 8.725, 18.616], [3.631, 1.548, 22.454], [0.586, 1.386, 14.17], [0.78, 10.301, 20.442], [6.072, 8.55, 22.399], [8.725, 8.925, 17.018], [8.426, 4.893, 17.064], [3.63, 5.053, 22.463], [4.78, 6.8, 22.032], [0.394, 6.784, 18.417], [6.03, 10.296, 20.44], [7.497, 10.52, 16.904], [9.718, 3.377, 16.635], [6.952, 5.092, 18.758], [0.787, 6.795, 20.449], [1.822, 3.226, 16.587], [0.821, 1.545, 22.402], [8.554, 10.297, 20.646], [0.417, 2.832, 15.333], [7.074, 8.912, 13.5], [3.061, 8.213, 15.125], [3.166, 1.664, 16.997], [3.088, 4.348, 13.093], [0.413, 2.074, 12.325], [4.536, 5.53, 12.355], [8.483, 1.751, 17.164], [7.8, 8.274, 15.314], [9.422, 6.917, 16.982], [3.264, 5.394, 14.756], [4.333, 3.18, 12.018], [7.182, 3.278, 16.846], [10.497, 6.741, 15.228], [1.63, 0.206, 9.126]]}, "run_times": ["melt and quench of 2 cells with the learned potential PET-MAD, 64 runs (159 atoms): 2,486 to 4,878 s each on 4 vCPUs (AMD EPYC, Intel Xeon).", "r²SCAN relaxation, 127 runs (159 atoms): 87 to 1,360 s each on 16 vCPUs (AMD EPYC, Intel Xeon).", "HSE06 single point, 4 runs (159 atoms): 569 to 758 s each on 16 vCPUs (Intel Xeon)."]}